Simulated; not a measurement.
{"formula": "Ba2Rh3IrGe4", "space_group": "P-4m2", "property": "surface energy and work function", "of": {"face": "(0 0 1)", "terminations": ["half a plane of Ba, with Ge at 1.78 Å and RhIr at 3.03 Å beneath it as cut", "half a plane of Ba, with Ge at 1.82 Å and 2 Rh at 3.05 Å beneath it as cut"]}, "method": {"name": "r²SCAN on a slab", "program": "dft", "known_error": "In our r²SCAN tests, work functions were 0.2 eV too low on average and up to 0.7 (37 faces of 16 crystals), and five elements' mean surface energies within 21% of measurement; compounds' are untested."}, "notes": ["The surface stress is rough: in our test on one face of a metal, it went from 0.8 to 1.9 N/m with the mesh and the thickness.", "The cut leaves half of one plane on each side, and a face that ends in a whole plane can have very different values.", "The cut breaks 22.8 Ba–Ge (3.46 to 3.47 Å), 17.1 Ba–Rh (3.69 to 3.70 Å), 11.4 Ba–Ba (4.19 Å) and 5.7 Ba–Ir (3.69 Å) bonds per nm², for the two new faces together.", "The slab's two sides differ, so its energy and stress are their means, and any pair of numbers is in the order of the terminations.", "The slab is bare and stoichiometric. A learned potential (PET-OMat) chose its cut and starting positions, from which r²SCAN relaxed it, with its middle held. A reconstruction may have been missed, and no other thickness was tried.", "The values leave out spin–orbit coupling."], "values": {"mean_surface_energy_J_per_m2": 0.77, "work_function_eV": [1.42, 1.44], "mean_tensile_surface_stress_averaged_over_directions_N_per_m": 0.8, "outer_atoms_move_out_from_slab_middle_A": [{"Ba": -0.34}, {"Ba": -0.34}]}, "structure": {"cell": {"a": 4.188, "c": 12.175}, "sites": [["Ba", "2g", 0, 0.5, 0.2508], ["Rh", "1a", 0, 0, 0], ["Rh", "1b", 0.5, 0.5, 0], ["Rh", "1c", 0.5, 0.5, 0.5], ["Ir", "1d", 0, 0, 0.5], ["Ge", "2g", 0, 0.5, 0.603], ["Ge", "2g", 0, 0.5, 0.8985]], "relaxed_in": "r²SCAN", "starting_structure": "a guess, made by putting other elements into another crystal's structure, and relaxing or resizing it with learned potentials", "slab": {"atoms": 20, "thickness_A": 12.2, "surface_cell": {"a": 5.92, "b": 5.92, "gamma": 90.0}}}, "ground_state": {"method": "r²SCAN", "program": "dft", "energy_above_hull_meV_per_atom": 0, "magnetic_order": "none"}, "run_times": {"this_property": ["The learned potential PET-OMat, first guess at the structure, which DFT may not use (10 atoms): 8 s on 4 vCPUs (Intel Xeon).", "The learned potential PET-OMat, screening and relaxations of candidate slabs, 3 runs (at most 112 atoms): from 30 s (1 face) to 3.5 min (13 faces) on 16 vCPUs, summing to 5.0 min.", "r²SCAN relaxation in a fixed cell, 4 runs (cell with vacuum): from 22 s (20 atoms, 49 k-points, 4 steps) to 6.6 min (60 atoms, 15 k-points, 8 steps) on 16 vCPUs, summing to 9.5 min.", "r²SCAN single point, 8 runs: from 22 s (10 atoms, 1,040 k-points) to 4.1 min (20 atoms, 595 k-points) on 16 vCPUs, summing to 12 min.", "Together these used 7.1 vCPU-hours.", "These runs were for 4 cuts of its faces together."]}}